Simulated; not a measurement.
{"formula": "CsMnPuF6", "space_group": "P312", "property": "band gap", "method": {"name": "HSE06, without phonons or spin–orbit coupling", "program": "dft", "known_error": "We have no test on such magnets, and in our tests on four magnetic dioxides of actinides HSE06 missed the measured gap by 0.3 eV on average."}, "notes": ["The least direct gap is taken within one spin.", "Excitations within a partly filled d shell can absorb light far below this gap.", "Spin–orbit coupling, which is left out, splits a partly filled f shell, and may change this gap markedly.", "The remaining notes are on the crystal's structure and ground state.", "A partly filled 5f shell has several states in r²SCAN, and a calculation can end in one that is up to 0.1 eV per atom above the lowest, with another gap and another ranking of the magnetic orders.", "r²SCAN puts the filled 5f levels of plutonium too high and the empty ones too low, so the real gap may be much wider than r²SCAN's, as it was by 1.5 to 2 eV in our tests of three dioxides.", "r²SCAN+U can choose the wrong magnetic order, or give one to a crystal that really has none."], "caution": "The crystal's structure or ground state is in some doubt; see the notes after the results.", "structure": {"cell": {"a": 6.043, "c": 6.232}, "sites": [["Cs", "1a", 0, 0, 0], ["Mn", "1d", "1/3", "2/3", 0.5], ["Pu", "1f", "2/3", "1/3", 0.5], ["F", "6l", 0.0192, 0.3947, 0.6876]], "relaxed_in": "r²SCAN+U (U = 1.7 eV on Mn)", "starting_structure": "a calculated one from the Alexandria database"}, "values": {"band_gap_eV": 3.72, "gap_type": "between opposite spins", "valence_top_at": "Γ", "conduction_bottom_at": "Γ", "least_direct_gap_eV": 3.83, "least_direct_gap_at": "Γ", "band_gap_with_spin_orbit_eV": null, "sizes_of_the_largest_moments_within_atomic_spheres_μB": {"Pu": 4.38, "Mn": 4.28}}, "ground_state": {"method": "r²SCAN+U", "program": "dft", "energy_above_hull_meV_per_atom": 126, "band_gap_eV": 1.27, "band_gap_with_spin_orbit_eV": 1.12, "magnetic_order": "ferrimagnetic"}, "notes_on_the_results": {"notes": ["The valence top is in the spin of the negative moments, and the conduction bottom in the other.", "HSE06 with spin–orbit coupling isn't set up here for magnets. The change that the coupling makes in r²SCAN+U would leave a gap of 3.57 eV, but what it does to this partly filled shell there needn't hold in HSE06.", "The remaining notes are on the crystal's structure and ground state.", "The ground state's moments on plutonium are the spins alone, without the orbital moments that spin–orbit coupling brings. The real moments on plutonium, and their order, may be quite different, or they may vanish.", "A distortion to a lower symmetry shifts atoms by up to 0.04 Å, which is averaged out in the structure that is given."]}, "run_times": {"this_property": ["HSE06 single point with band energies, 2 runs (9 atoms, 36 k-points, bands at 3 k-points, spin-polarised): 2.5 to 2.7 min each on 16 vCPUs (Intel Xeon).", "PBEsol+U single point, 2 runs (9 atoms, 3×3×3 k-mesh, spin-polarised): 21 to 26 s each on 4 vCPUs (Intel Xeon).", "PBEsol+U search for the lowest filling of the orbitals (9 atoms, 3×3×3 k-mesh, spin-polarised, light settings): 51 s on 4 vCPUs (Intel Xeon).", "Together these used 90 vCPU-minutes."]}}